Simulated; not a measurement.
{"formula": "CaRh3SnSi", "space_group": "P-6m2", "property": "optical response and colour of a metal", "method": {"name": "r²SCAN", "program": "dft", "known_error": "In our tests on 21 metals, its reflectance near 633 nm missed the measured one by 4 percentage points in the median, but by 19 to 28 in copper, TiN and AuAl₂, and in an earlier test by 38 in VN."}, "notes": ["The spectrum is that of independent particles, without local fields or spin–orbit coupling. The free electrons' damping isn't calculated, but taken as 0.1 eV. The transitions between bands are smeared by 0.1 eV, and their lifetimes, which would smooth peaks and dips, are left out.", "A reflectance is a flat surface's at normal incidence, and the colour is that of its mirror reflection in daylight. They and ε are means over polarisations. The film is free-standing and has that mean ε, and the sunlight is AM1.5G. The sphere is far smaller than the wavelength, and a value for a range is a mean over photon energy. The dip is the lowest clear local minimum from 390 to 750 nm, and its place is only rough.", "The lowest plasmon is taken as the first energy at which ε₁ rises through zero with an ε₂ under 2, or under 5 if that zero is sharp. The strongest peak of energy loss can lie far higher. Over 8 eV ε₁ often grazes zero, so the plasmon can be many eV wide, and another zero could have counted. Its energy hasn't been tested against measurement."], "structure": {"cell": {"a": 5.77, "c": 3.76}, "sites": [["Ca", "1a", 0, 0, 0], ["Rh", "3k", 0.5107, 0.4893, 0.5], ["Sn", "1c", "1/3", "2/3", 0], ["Si", "1e", "2/3", "1/3", 0]], "relaxed_in": "r²SCAN", "starting_structure": "a calculated one from the Open Quantum Materials Database"}, "values": {"unscreened_plasma_energy_of_free_electrons_eV": 4.6, "least_unscreened_plasma_energy_over_polarisations_eV": 2.68, "polarisation_of_plasmon_and_onset": "along c", "lowest_plasmon_eV": 16.15, "interband_onset_eV": null, "reflectance_percent": {"450 nm": 49, "550 nm": 63, "633 nm": 65, "650 nm": 64}, "permittivity_at_633_nm": {"ε1": -6.2, "ε2": 18}, "dip_in_reflectance": {"wavelength_nm": 690, "reflectance_percent": 63}, "interband_ε2": {"0.5 eV": 79, "0.75 eV": 24, "1 eV": 26, "1.25 eV": 25, "1.5 eV": 22, "2 eV": 18, "3 eV": 7.2, "5 eV": 6.2}, "plasmonic_quality_−ε1/ε2_at_633_nm": 0.34, "colour_CIELAB": {"L*": 83, "a*": -1, "b*": 13, "C*": 13}, "sunlight_absorbed_by_an_opaque_piece_percent": 39, "daylight_through_a_10_nm_film_percent": 33, "width_of_hyperbolic_range_eV": 0.0, "absorption_of_a_small_sphere_in_water_um2_per_um3": {"400 to 700 nm": 24, "700 to 1350 nm": 3.9}, "mean_interband_ε2_from_800_to_2500_nm": 30}, "ground_state": {"method": "r²SCAN", "program": "dft", "energy_above_hull_meV_per_atom": 73, "magnetic_order": "none"}, "notes_on_the_results": {"notes": ["The free electrons' plasma energy is 4.60 eV (2.7 across c and 7.0 along c). The plasmon is given for light polarised along c, where the crystal conducts best. That polarisation's ε₁ first rises through zero at 4.24 eV, but with an ε₂ of 4.5 that is too damped to count as a plasmon. With such a loss a zero counts only if its width is under a fifth of its energy, and this one's width is 1.27 eV. The lowest zero that is sharp, or has little loss, is the plasmon at 16.15 eV.", "Up to 8 eV, the mean ε₂ of the transitions between bands has a local peak of 6.8 at 6.4 eV. For light polarised along c, the ε₂ of the transitions between bands is already over 1 at 0.3 eV, the lowest energy that is looked at, so no onset is given. A clear window, in which it stays under 1 just above the plasmon, is looked for only where the plasmon lies under 5 eV.", "At 633 nm, by axis, ε is −0.09 + 23i across c and −18 + 9.2i along c. Depending on the polarisation, it reflects 56% across c and 82% along c, a contrast of 26 points.", "Between 0.5 and 5 eV, a small sphere of it in water absorbs with its most prominent peak at 4.20 eV, where its cross-section for each volume is 53 μm² per μm³ and ε is −0.26 + 4.5i for the polarisation that absorbs most. The sphere's plasmon needs ε₁ near −3.5 and a small ε₂.", "From 3.02 eV to 4.23 eV, ε₁ is negative for one polarisation and positive for another, and that is the widest of several such stretches. But to count as hyperbolic it has to be larger in size than ε₂ in both, and no such range is 0.05 eV wide. Within that stretch it comes nearest at 3.84 eV, where ε is 2.8 + 6.8i across c and −2.9 + 5.5i along c."]}, "run_times": {"this_property": ["r²SCAN single point with independent-particle optics (6 atoms, 768 k-points, 94 bands, k·p interpolation between the k-points): 69 s on 4 vCPUs (AMD EPYC)."]}}